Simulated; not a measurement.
{"step": "SiCl3N(CH3)2* → SiCl2N(CH3)2* + Cl*", "face": "CsCl-type RuSi(110)", "about": "Part of a network of reactions for the thermal atomic layer deposition of RuSi on itself. The slab was cut from the crystal at rev-vdW-DF2's lattice (a = 2.931 Å), and is 6.3 Å thick, with its lowest 50% of atoms held and Ru and Si outermost. In rev-vdW-DF2 it had the lowest surface energy of 8 endings of 5 low-index faces that aren't polar, each in its smallest cell, at chemical potentials midway between those of the film's equilibria with its two neighbouring solids. In rev-vdW-DF2's tests of this slab with Cl, CO and an adatom, a finer k-mesh than the energies' moved an energy of adsorption by up to 0.03 eV (1.5%), a wider cell (where the site was the same) by 0.02 eV (1.1%), and more held layers by 0.04 eV (2.2%), where the percentages are of those energies' mean size. The film is taken to be this form of the crystal, though it may grow in another, or be amorphous.", "method": "Plane-wave PAW DFT in our DFT code. rev-vdW-DF2 made the structures and vibrations, from starts that learned potentials proposed, and r²SCAN+rVV10, optB88-vdW and RPBE are single points on those structures. optB88-vdW is close kin to rev-vdW-DF2, so their agreement shows little, and RPBE has no dispersion, so it binds large fragments too weakly. A star marks what is adsorbed. Each fragment is alone in its cell on a clean face, where a film that grows is crowded and rough. Energies are electronic, with no zero-point energy unless they say so. The slab is Ru32Si32, with its lowest 32 atoms held, in a cell of 0.97 nm² by 25 Å, with a dipole correction. Its k-mesh is 2×2 shifted for structures and 3×3 for energies, which are extrapolated from a Gaussian smearing of 0.2 eV. Each energy had a search for lower electronic states. rev-vdW-DF2's also tested for a magnet, and the other methods have spin only where it found one. Wavenumbers are with the slab held still, so by the reduced mass the stretch of a bond to one of its atoms is too low, by up to about half where that atom is much the lighter. Reactants and products are each at their lowest found, and apart, from runs that aren't among those timed here. For a metal complex that any cycle doses, a whole silane, H2, O2, O3 and N2O, that is only among the forms in which it lands from the gas. Free molecules and solids were relaxed in rev-vdW-DF2 too, in cells and meshes of their own, and each method has one cutoff for them and the slab. Atoms count as bonded within 1.22 times the sum of their covalent radii plus 0.1 Å, and hollows of different stacking aren't told apart.", "search": "The learned potential PET-MAD began 18 scans and 40 guesses with the bonds half made, and refined the lowest, which it also tried at 24 other places. Another learned potential climbed from 32 copies of the lowest tops. DFT tried 3 of the lowest paths, and a lower one may exist. Moves between sites and conformers are taken to be faster than the step. One calculator jumped between all these structures, which is the likely cause of any warning on its trajectory's energy.", "known_errors": ["Against 15 barriers of small molecules on Ru, Rh, Ir and NiAl, derived from measurements (three are those of functionals that match molecular beams, one of them RPBE), the mean absolute error was 0.41 eV (46% of the mean size) in rev-vdW-DF2, 0.50 (55%) in r²SCAN+rVV10, 0.35 (39%) in optB88-vdW and 0.16 (18%) in RPBE. On average rev-vdW-DF2 put the 7 from the gas 0.56 eV (77%) too low, the 5 splittings on the surface 0.29 eV (31%) too low and the 3 recombinations 0.28 eV (22%) too high. In rev-vdW-DF2, 29 differences between them of over 0.2 eV (0.87 on average) were 58% off, and 86% had the right sign. So rev-vdW-DF2 missed our pass mark (0.2 eV and 25%, with differences under 50% off and 85% right in sign). RPBE met it. Trends between faces are barely tested. No measured case had a halogen, a precursor or a large ligand, or was on Mo or a silicide.", "A random 162 steps were searched again on PET-MAD alone, about three times as hard and from another seed. In rev-vdW-DF2 its top was over 0.1 eV lower (about 14% of a typical barrier) in 24, and that much higher in 11. Only 10 of the lower ones were converged saddles that lead to the products, and those were at most 0.5 eV lower.", "As a test of the program alone, VASP made r²SCAN+rVV10 single points on the same structures for 1099 steps of smaller fragments without spin. Its barriers differed from our DFT code's by a mean 0.004 eV (0.6% of their mean size), and by at most 0.03."], "outcome": "The top is a saddle that was converged on DFT's forces, with a negative curvature along its mode. DFT relaxations from its two sides gave the structures before and after it. Those could stop at 0.05 eV/Å, so either may be a shelf and no true minimum.", "top_above_the_reactants_eV": {"rev-vdW-DF2": 0.81, "r²SCAN+rVV10": 0.98, "optB88-vdW": 0.89, "RPBE": 1.08, "range": "0.27 eV, 29% of their mean size (0.17 eV without RPBE)"}, "top_above_the_free_molecule_eV": {"rev-vdW-DF2": 0.07, "r²SCAN+rVV10": 0.08, "optB88-vdW": 0.07, "RPBE": 1.7, "range": "1.63 eV, 340% of their mean size (0.01 eV without RPBE)", "signs": "agree"}, "reaction_energy_eV": {"rev-vdW-DF2": -0.91, "r²SCAN+rVV10": -0.81, "optB88-vdW": -0.81, "RPBE": -0.57, "range": "0.34 eV, 44% of their mean size (0.10 eV without RPBE)", "signs": "agree"}, "rates": {"about": "By transition-state theory, at kT/h over the highest in free energy of the top and the two sides, with no tunnelling, diffusion or count of equivalent paths. Where two fragments meet, a constant is per site, and is to be multiplied by both coverages. The adsorbate's atoms vibrate harmonically on a rigid slab, with imaginary modes and those under 50 cm⁻¹ raised to that, which understates the entropy of what is loosely bound.", "°C": [200, 300, 400], "forward": {"rev-vdW-DF2_zero_point_change_to_the_top_eV": -0.02, "rev-vdW-DF2_prefactor_over_the_top_at_300_°C_per_s": "9.6e+11", "log10_rate_constant_per_s": {"rev-vdW-DF2": [3.6, 5.1, 6.1], "r²SCAN+rVV10": [1.7, 3.5, 4.8], "optB88-vdW": [2.7, 4.3, 5.5], "RPBE": [0.7, 2.7, 4.1], "range": [2.9, 2.4, 2.0], "range_without_RPBE": [1.9, 1.6, 1.3]}}, "backward": {"rev-vdW-DF2_zero_point_change_to_the_top_eV": -0.04, "rev-vdW-DF2_prefactor_over_the_top_at_300_°C_per_s": "1.4e+13", "log10_rate_constant_per_s": {"rev-vdW-DF2": [-4.8, -1.6, 0.6], "r²SCAN+rVV10": [-5.5, -2.2, 0.1], "optB88-vdW": [-4.6, -1.4, 0.8], "RPBE": [-4.0, -1.0, 1.1], "range": [1.5, 1.2, 1.0], "range_without_RPBE": [0.9, 0.8, 0.7]}}, "from_the_gas": {"about": "Of an ideal gas that is trapped at every collision, and then either leaves or takes this step, on 15 sites a nm².", "collisions_per_site_and_s_at_10_Pa": [6000.0, 5500.0, 5100.0], "log10_chance_per_collision": {"rev-vdW-DF2": [-6.6, -6.3, -6.1], "r²SCAN+rVV10": [-6.7, -6.4, -6.2], "optB88-vdW": [-6.6, -6.3, -6.1], "RPBE": [-24.0, -20.6, -18.3], "range": [17.4, 14.3, 12.2], "range_without_RPBE": [0.1, 0.1, 0.1]}}}, "in_rev-vdW-DF2": {"apart": {"SiCl3N(CH3)2*": "Cl to 1 Ru (×2)", "SiCl2N(CH3)2*": "N to 1 Ru; Si to 1 Ru", "Cl*": "Cl to 2 Ru"}, "along_the_path": {"before": {"eV_against_the_top_on_the_structures_mesh": -0.8, "parting_Si10–Cl11_Å": 2.07, "bonded": "Cl to 1 Ru (×2)"}, "top": {"eV_against_the_top_on_the_structures_mesh": 0.0, "parting_Si10–Cl11_Å": 2.18, "bonded": "Si to 1 Ru; Cl to 1 Ru (×2)"}, "after": {"eV_against_the_top_on_the_structures_mesh": -1.49, "parting_Si10–Cl11_Å": 4.89, "bonded": "Si to 1 Ru; Cl to 2 Ru; Cl to 1 Ru"}}, "at_the_top": {"bonds_to_the_slab_Å": {"Si10–Ru(s)": [2.91], "Cl11–Ru(s)": [2.61], "Cl12–Ru(s)": [2.47]}, "own_bonds_Å": {"C1–N5": 1.46, "N5–C6": 1.46, "N5–Si10": 1.71, "Si10–Cl11": 2.18, "Si10–Cl12": 2.19, "Si10–Cl13": 2.1}, "bader_charge_e": -0.19, "bader_charges_e": {"C1": 0.33, "N5": -1.47, "C6": 0.33, "Si10": 2.53, "Cl11": -0.65, "Cl12": -0.65, "Cl13": -0.72}, "work_function_eV": {"clean": 5.14, "with_it": 4.72}, "d_band_centre_of_the_bonded_atoms_when_clean_eV": -1.33, "largest_move_of_a_slab_atom_Å": 0.25, "wavenumbers_cm-1": "89i 38 52 60 67 78 113 120 164 167 180 188 213 246 273 308 316 400 448 458 665 975 1049 1071 1114 1136 1262 1391 1411 1421 1430 1434 1453 2800 2866 2925 2937 3053 3059", "structure_Å": "C1 0.00 0.00 3.24; H2 0.61 -0.57 2.51; H3 0.41 -0.21 4.25; H4 0.12 1.07 3.03; N5 -1.39 -0.42 3.18; C6 -1.53 -1.83 3.54; H7 -1.11 -1.99 4.55; H8 -0.98 -2.46 2.83; H9 -2.58 -2.15 3.55; Si10 -2.71 0.62 2.83; Cl11 -1.86 2.59 2.43; Cl12 -4.36 -0.76 2.38; Cl13 -3.68 1.28 4.57; Ru(s) -2.48 1.60 0.10; Ru(s) -4.20 -0.79 -0.08"}}, "notes": ["SiCl3N(CH3)2* is taken as it lands from the gas, with no full bond from its Si to the slab. A form with one may be much lower, and may be the one in which it lands on another face.", "In RPBE the reactant lies above the free molecule at this structure, so that method's rates here mean little."], "run_times": ["a search for a fragment's poses with the learned potential PET-MAD (77 atoms): 741 s on 16 vCPUs (Intel Xeon).", "a search for a step's saddles with the learned potential PET-MAD (77 atoms): 2,011 s on 16 vCPUs (Intel Xeon).", "rev-vdW-DF2 search for a saddle and its ends in our DFT code, with the learned potential PET-MAD choosing the steps, 2 runs (77 atoms): 728 to 1,060 s each on 16 vCPUs (AMD EPYC, Intel Xeon).", "rev-vdW-DF2 relaxation of a slab in our DFT code (64 atoms): 22 s on 16 vCPUs (AMD EPYC).", "rev-vdW-DF2 single point on a slab in our DFT code, with a search for lower electronic states, 3 runs (64 to 77 atoms): 13 to 602 s each on 16 vCPUs (AMD EPYC, Intel Xeon).", "r²SCAN+rVV10 single point on a slab in our DFT code, with a search for lower electronic states, 2 runs (64 to 77 atoms): 79 to 172 s each on 16 vCPUs (AMD EPYC, Intel Xeon).", "optB88-vdW single point on a slab in our DFT code, with a search for lower electronic states, 2 runs (64 to 77 atoms): 22 to 35 s each on 16 vCPUs (AMD EPYC).", "RPBE single point on a slab in our DFT code, with a search for lower electronic states, 2 runs (64 to 77 atoms): 19 to 26 s each on 16 vCPUs (AMD EPYC).", "searches for saddles and their ends with a learned potential, and not DFT (77 atoms): 7 s on one shared H100.", "rev-vdW-DF2 force constants of an adsorbate by finite differences in our DFT code, 3 runs (77 atoms): 398 to 743 s each on 16 vCPUs (Intel Xeon)."]}